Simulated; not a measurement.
{"formula": "ErPdAs", "space_group": "Pnma", "property": "optical response and colour of a metal", "method": {"name": "r²SCAN", "program": "our DFT code", "known_error": "In our tests on 21 metals, its reflectance near 633 nm missed the measured one by 4 percentage points in the median, but by 19 to 28 in copper, TiN and AuAl₂, and in an earlier test by 38 in VN."}, "notes": ["The spectrum is that of independent particles, without local fields or spin–orbit coupling. The free electrons' damping isn't calculated, but taken as 0.1 eV. The transitions between bands are smeared by 0.1 eV, and their lifetimes, which would smooth peaks and dips, are left out.", "A reflectance is a flat surface's at normal incidence, and the colour is that of its mirror reflection in daylight. They and ε are means over polarisations. The film is free-standing and has that mean ε, and the sunlight is AM1.5G. The sphere is far smaller than the wavelength, and a value for a range is a mean over photon energy.", "The 4f electrons of Er are held in the core, so every transition from or to them is missing.", "The remaining notes are on the crystal's structure and ground state.", "Er is calculated as trivalent, with its 4f electrons held in the core, so their moment and levels are left out. Its PAW file is pslibrary's, regenerated with an added f projector that was set by agreement with VASP."], "caution": "Some of these results are doubtful; see the notes after them.", "values": {"unscreened_plasma_energy_of_free_electrons_eV": null, "polarisation_of_plasmon_and_onset": "none, as they are those of the mean ε", "lowest_plasmon_eV": null, "interband_onset_eV": null, "reflectance_percent": {"450 nm": 44, "550 nm": 48, "633 nm": 47, "650 nm": 47}, "permittivity_at_633_nm": {"ε1": 16, "ε2": 18}, "interband_ε2": {"0.5 eV": 7.2, "0.75 eV": 5.5, "1 eV": 13, "1.25 eV": 12, "1.5 eV": 12, "2 eV": 18, "3 eV": 15, "5 eV": 8.6}, "colour_CIELAB": {"L*": 74, "a*": -1, "b*": 3, "C*": 3}, "sunlight_absorbed_by_an_opaque_piece_percent": 55, "daylight_through_a_10_nm_film_percent": 23, "width_of_hyperbolic_range_eV": 0.0, "absorption_of_a_small_sphere_in_water_um2_per_um3": {"400 to 700 nm": 10, "700 to 1350 nm": 2.6}, "mean_interband_ε2_from_800_to_2500_nm": 9.8}, "structure": {"cell": {"a": 6.998, "b": 4.072, "c": 7.88}, "sites": [["Er", "4c", 0.0338, 0.25, 0.1926], ["Pd", "4c", 0.1408, 0.25, 0.5632], ["As", "4c", 0.2441, 0.25, 0.8794]], "relaxed_in": "r²SCAN", "starting_structure": "a calculated one from the Materials Project"}, "ground_state": {"method": "r²SCAN", "program": "our DFT code", "energy_above_hull_meV_per_atom": 3, "magnetic_order_without_4f_moments": "none"}, "notes_on_the_results": {"notes": ["In this method it is a semimetal, whose few free carriers depend on how the Fermi level is smeared. Their plasma energy comes out about 0.6 eV (0.3 along a, 0.8 along b and 0.5 along c), which is too rough to count as a value, and the plasmon gets none either.", "Up to 8 eV, the mean ε₂ of the transitions between bands has a local peak of 19 at 2.2 eV. It is already over 1 at 0.3 eV, the lowest energy that is looked at, so no onset is given.", "At 633 nm, depending on the polarisation, it reflects 47% along a, 44% along b and 51% along c, a contrast of 7 points.", "The absorption of a small sphere of it in water has no strong, clear peak between 0.5 and 5 eV, but rises to 47 μm² per μm³ by 5 eV. The sphere's plasmon needs ε₁ near −3.5 and a small ε₂.", "From 6.03 eV to 6.92 eV, ε₁ is negative for one polarisation and positive for another, and that is the widest of several such stretches. But to count as hyperbolic it has to be larger in size than ε₂ in both, and no such range is 0.05 eV wide. Within that stretch it comes nearest at 6.40 eV, where ε is 1.8 + 6.7i along a, 1.0 + 8.9i along b and −0.97 + 7.5i along c.", "The remaining notes are on the crystal's structure and ground state.", "Learned potentials relaxed some other structures of this formula and put them higher, and DFT didn't calculate them, so one may still be lower.", "The ground state's bands, in r²SCAN, touch or overlap only slightly, and that functional can close a real gap."]}, "run_times": {"this_property": ["Our DFT code, r²SCAN single point with independent-particle optics (12 atoms, 270 k-points, 106 empty bands): 65 min on 4 vCPUs (AMD EPYC)."]}}